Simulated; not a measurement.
{"formula": "InAsS3", "space_group": "Cmc2_1", "property": "point defect", "of": {"defect": "S vacancy", "site": ["S", "4a", 0, 0.0803, 0.3419]}, "method": {"name": "HSE06 supercell at one k-point, with the atoms held where r²SCAN+rVV10 left them after a search in PBEsol, and corrected for its size", "program": "VASP 6.6.1, with our DFT code for the band gap and the permittivities, and pydefect 0.10.1 for the correction", "known_error": "Seven anion vacancies' levels were 0.5 eV from measured ones on average."}, "notes": ["Charges from +2 to −4 were calculated, in a supercell of 50 atoms whose images lie 9.7 Å apart. There, at one mean-value k-point, away from Γ, VASP relaxed 22 defect structures with PBEsol, and then, with r²SCAN+rVV10, the best at each charge that the defect held. A relaxation stops, often at its first step in the second functional, once it is predicted to gain under 4 meV more in the first or 8 meV in the second, and that gain is counted. One that runs out of steps may have up to 50 meV left. The size correction (after Kumagai and Oba) uses a static permittivity of 8 to 96 by axis. Of three sites it is on the one that is lowest at a charge of +2, by 0.22 and 0.60 eV in PBEsol. Its other charges were started only there, and on another site its levels may differ.", "Only the nearest neighbours are listed, so longer bonds may be left out.", "The remaining notes are on the crystal's structure and ground state.", "The gap in r²SCAN+rVV10 is typically 20 to 30% too narrow, by our tests."], "caution": "Some of these results are doubtful; see the notes after them.", "structure": {"cell": {"a": 3.692, "b": 18.704, "c": 6.313}, "sites": [["In", "4a", 0, 0.164, 0], ["As", "4a", 0, 0.3546, 0.001], ["S", "4a", 0, 0.0803, 0.3419], ["S", "4a", 0, 0.2505, 0.6501], ["S", "4a", 0, 0.4137, 0.3225]], "relaxed_in": "r²SCAN+rVV10", "starting_structure": "a calculated one from the Alexandria database"}, "values": {"host_band_gap_eV": 1.5, "stable_charges": [2, 0, -2], "further_charges_may_be_stable": true, "transition_levels": [{"charges": "+2/0", "above_valence_band_eV": 1.14, "below_conduction_band_eV": 0.35}, {"charges": "0/-2", "above_valence_band_eV": 1.22, "below_conduction_band_eV": 0.27}]}, "ground_state": {"method": "r²SCAN+rVV10", "program": "our DFT code", "energy_above_hull_meV_per_atom": 40, "magnetic_order": "none"}, "notes_on_the_results": {"notes": ["VASP then ran HSE06 on seven of the defect's structures and on the perfect cell, with the atoms held. Those are the states that were stable in r²SCAN or might become so, and the hybrid hasn't tested any other charge. The valence-band top is the perfect cell's highest level, moved by r²SCAN's step from its k-point to the true top, and the gap of 1.5 eV is HSE06's by our DFT code.", "The study in r²SCAN has these doubts. A charge more negative than −2 would be unusual for this defect, and isn't counted. The charge −3 misses being stable by 0.21 eV. But its electron is taken to move with the conduction-band bottom from r²SCAN to HSE06, which adds 0.17 eV, while those at −4 aren't, in much the same structure. So it may be stable, and its energy and levels aren't settled. Whether a charge more negative than −2 is stable isn't known, since that turns on an energy that this method can't give. The hybrid ran only on its structures, so a level beside a charge of −4 isn't settled here either.", "As the Fermi level rises through the gap, the defect's charge seems to go from +2 to 0, then −2, then −4. (+2/0) lies 1.14 eV above the valence-band top and 0.35 eV below the conduction-band bottom. It takes more than one electron at once (negative U), and there the charge +1 lies 0.30 eV higher. (0/−2) lies 1.22 eV above the valence-band top and 0.27 eV below the conduction-band bottom. It takes more than one electron at once, but there the charge −1 lies 0.01 eV higher, so near that a negative U isn't shown. (−2/−4) isn't settled, and came out 1.31 eV above the valence-band top and 0.19 eV below the conduction-band bottom. It takes more than one electron at once, but there the charge −3 lies 0.08 eV higher, so near that a negative U isn't shown.", "Counting from the valence-band top, the study from r²SCAN+rVV10's energies, in the same gap, has (+2/0) at 1.00 eV; (0/−2) at 1.09 eV; (−2/−4) at 1.27 eV. Not all of that study's levels are settled.", "At a charge of +2, its 2 nearest As (at first 2.43 Å away) move by 0.2 to 0.4 Å outwards, and its nearest In (at first 2.67 Å away) moves about 0.35 Å outwards. At a charge of 0, its 2 nearest As (at first 2.43 Å away) move by 0.1 to 0.4 Å outwards, and its nearest In (at first 2.67 Å away) moves about 0.85 Å inwards. At a charge of −2, one In atom nearby moves 1.1 Å towards the site, and then has 4 S at 2.77 to 2.93 Å and 2 As at 2.90 Å. At a charge of −4, its 2 nearest As (at first 2.43 Å away) move by 0.1 to 0.4 Å inwards, and its nearest In (at first 2.67 Å away) moves about 0.85 Å inwards.", "That near the conduction-band bottom, and at so high a charge, (0/−2) and (−2/−4) may not lie in the gap at all, given the error of the correction for the cell's size. At a charge of −4 the defect has more electrons than its kind usually holds. The extra electrons may be trapped on the host's atoms beside it, and no run shows whether they would be lower if trapped far away.", "In r²SCAN another spin lay about as low at a charge of −2. The hybrid wasn't run with that spin, so such a charge may be more stable than it seems here."]}, "run_times": {"this_property": ["Our DFT code, r²SCAN single point, 2 runs (10 atoms): 10 s (40 k-points) and 15 s (200 k-points) on 4 vCPUs (AMD EPYC).", "Our DFT code, r²SCAN single point with band energies, 3 runs (10 atoms, 40 k-points): from 10 s (bands at 8 k-points) to 21 s (bands at 63 k-points) on 4 vCPUs (AMD EPYC), summing to 45 s.", "Our DFT code, HSE06 single point with band energies (10 atoms, 100 k-points, bands at 2 k-points): 2.2 min on 16 vCPUs (Intel Xeon).", "Our DFT code, r²SCAN single point with band energies (10 atoms, 135 k-points, bands at 4 k-points): 17 s on 4 vCPUs (Intel Xeon).", "Our DFT code, r²SCAN DFPT Γ-point phonons, permittivity and Born charges with their ground state (10 atoms, 60 k-points, 240-point k-mesh for the density and further k-points of its own for the field's response): 67 s on 16 vCPUs (Intel Xeon).", "pydefect, finite-size charge corrections, 32 runs: 2 to 5 s each on 4 vCPUs, summing to 92 s.", "Its runs, timed or not, include those on the perfect crystal, and the semilocal search for the defect's structures."]}}